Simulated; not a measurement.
{"formula": "Ca2Ag3ZnAl4", "space_group": "P-4m2", "property": "Bader charges", "method": {"name": "r²SCAN, with Bader's analysis of the density", "program": "our DFT code", "known_error": "In our tests on over 100 crystals, our DFT code's and VASP's mean charges of an element differed by 0.01 e in the median, and by about 0.3 e at most, in perchlorates, where our DFT code's match a calculation with all the electrons."}, "notes": ["Sites are numbered by element in the order of the structure's list, and are given only where an element's atoms differ by 0.05 e or more.", "A Bader charge is not an oxidation state: in a salt it's usually smaller, and in an alloy it also counts how the atoms share the space.", "Our own script averages the atoms' charges, and gives any maximum of the density on a bond between two like atoms of a non-metal or metalloid to those atoms.", "Electrons between the atoms, as in an electride, count as an atom's unless the density has a maximum there."], "structure": {"cell": {"a": 4.287, "c": 11.069}, "sites": [["Ca", "2g", 0, 0.5, 0.2467], ["Ag", "1a", 0, 0, 0], ["Ag", "2g", 0, 0.5, 0.6379], ["Zn", "1b", 0.5, 0.5, 0], ["Al", "1c", 0.5, 0.5, 0.5], ["Al", "1d", 0, 0, 0.5], ["Al", "2g", 0, 0.5, 0.869]], "relaxed_in": "r²SCAN", "starting_structure": "a calculated one from the Alexandria database"}, "values": {"mean_charges_e": {"Ca": 1.41, "Ag": -1.87, "Zn": -0.8, "Al": 0.9}, "charges_of_unlike_sites_e": {"Ag1": -1.41, "Ag2": -2.1, "Al1": 1.01, "Al2": 1.0, "Al3": 0.8}, "mean_basin_volumes_Å3": {"Ca": 14.8, "Ag": 31.0, "Zn": 22.2, "Al": 14.7}}, "ground_state": {"method": "r²SCAN", "program": "our DFT code", "energy_above_hull_meV_per_atom": 56, "magnetic_order": "none"}, "run_times": {"this_property": ["Our DFT code, r²SCAN single point with Bader charges (10 atoms, 432 k-points): 34 s on 4 vCPUs (AMD EPYC)."]}}